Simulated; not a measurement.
{"material": "amorphous SiO₂/largely crystalline HfO₂ with an oxide layer of 75% Th and 25% Mg", "family": "dipole layers between amorphous silica and largely crystalline hafnia", "design": {"dopant": "Th", "codopant": "Mg", "share": 25}, "added_cations_1e14_per_cm2": {"Mg": 1.81, "Th": 5.44}, "method": "Learned potentials made this structure. NEP89 quenched the two films, and PET-MAD relaxed them, and then, with every mass set to 25 u, melted the middle of the stack at 5000 K, held it at 3200 K for 4.5 ps, cooled it to 1400 K in 9 ps and then to 100 K, and relaxed it. r²SCAN at 500 eV (PAW, Γ point, dipole correction) then relaxed it for up to 12 steps, towards 0.12 eV/Å. Atoms tagged 0 stayed where the potentials put them, and those tagged 2 moved as one body. The undoped stacks' and crystalline oxides' values were calculated beforehand in the DFT code, with the same PAW files. A threshold shift is the vacuum step of a blank, which is the same stack with a layer of HfO₂, less this stack's.", "check_against_measurements": "This method missed its check: for six elements, differences between mean shifts were 0.32 V off, where 0.25 was allowed and predicting no change gives 0.44. That supports a large change's direction, and not its size. The other quantities are unchecked. No measured shift was compared for Th.", "limits": "There is no silicon channel, gate metal or fixed charge, and the layer was put at the interface by hand. The potentials have no explicit long-range electrostatics. PET-MAD's energies favour large dipoles more than r²SCAN's do, so it probably exaggerates differences between layers. The slab's free faces can set its gap. The melt's height is fixed by an assumed volume for each oxide, which the added thickness mostly repeats.", "note": "This is one small glass. Its step scatters from glass to glass by 0.6 to 1.2 V, depending on the layer, so only the mean of many is a prediction. A state's shares are as the DFT code divides it among the atoms, and another division would give other shares.", "zero_of_the_shifts": "The blank only adds HfO₂ to HfO₂, which should shift nothing, yet its vacuum step lies 0.26 ± 0.05 V from that of the stack with no layer, for an unknown cause. So the zero of these shifts is unsure by about that much, and those from the blank were mostly more negative than the measured ones.", "threshold_shift_of_all_cells_V": {"mean": -0.426, "standard_error": 0.066, "cells": 126, "mean_from_the_stack_with_no_layer": -0.151}, "r2SCAN": {"vacuum_step_hafnia_less_silica_eV": -1.705, "slab_gap_eV": 4.132, "highest_filled_state_shares": {"O": 0.95, "Si": 0.04, "Hf": 0.0, "Th": 0.0, "Mg": 0.01}, "lowest_empty_state_shares": {"O": 0.4, "Si": 0.0, "Hf": 0.6, "Th": 0.0, "Mg": 0.0}, "threshold_shift_V": 0.277, "largest_force_left_eV_per_angstrom": 0.096, "dopants": {"Mg": {"effective_coordination_number": 3.84, "oxygen_bond_angstrom": 2.014, "share_of_its_oxygens_on_Si": 0.89, "share_of_its_oxygens_on_Hf": 0.11}, "Th": {"effective_coordination_number": 5.9, "oxygen_bond_angstrom": 2.34, "share_of_its_oxygens_on_Si": 0.4, "share_of_its_oxygens_on_Hf": 0.6}}, "Si_O_Si_bridges": 40, "oxygens_on_one_Si": 16, "O_O_bonds": 0}, "structure_from_the_learned_potentials": {"cell_angstrom": [10.5, 10.5, 29.0], "elements": "O Si Si Si O O O Si O O O Si Si O Si O Si Si Si O Si O O Si O O O Si Si O O O O O Si O O Si O O Si O O O O Si O O Si O O O O Si O Si O O O Si Si O O Si O O O O O O O O O O O O O O O Hf O O O Hf O O O Hf O O Hf O Hf O O O O Hf O O O Hf O O Hf O O Hf Hf Hf O O O Hf O Hf O O O O O Hf Hf Hf Hf O O O Hf Hf O O Hf O O O Hf Hf Hf O Hf O O O Th O O Mg Th O O Mg Th Th O O O O O O Th Th O O O O", "tags": "0011110000011011100100011010011000111010011111001101010011111000110111101221211111121212122121112112222112212112212122121212211112221222112122211111111111111111111111", "positions_angstrom": [[3.377, 3.662, 5.711], [4.443, 4.417, 6.695], [6.932, 6.257, 8.875], [2.305, 0.072, 15.369], [5.454, 8.444, 16.341], [0.176, 7.312, 12.108], [4.053, 10.207, 8.16], [3.452, 9.07, 7.157], [10.32, 10.194, 5.525], [0.429, 7.787, 6.808], [9.6, 4.135, 7.023], [4.194, 7.415, 10.912], [4.731, 10.348, 9.653], [0.727, 4.237, 5.067], [3.7, 2.397, 11.285], [3.947, 0.972, 10.532], [1.256, 8.171, 11.2], [1.226, 7.245, 8.156], [0.24, 4.218, 8.141], [9.817, 6.792, 14.609], [5.361, 7.169, 6.639], [0.87, 9.965, 7.98], [9.397, 2.346, 5.034], [6.853, 7.584, 16.471], [0.886, 1.324, 9.671], [4.699, 8.564, 6.253], [7.857, 0.875, 11.952], [9.644, 3.925, 5.436], [10.428, 0.563, 8.655], [1.112, 9.702, 11.54], [9.036, 0.154, 9.518], [4.219, 6.012, 6.572], [7.773, 5.666, 7.667], [6.551, 6.678, 5.647], [0.776, 2.677, 10.502], [4.723, 3.514, 10.753], [10.398, 3.738, 9.64], [0.819, 9.331, 6.48], [0.678, 3.589, 14.187], [2.749, 7.837, 7.995], [1.814, 3.294, 5.914], [7.746, 6.851, 10.12], [0.011, 2.349, 11.896], [5.603, 7.171, 11.779], [10.279, 4.406, 18.227], [9.61, 7.645, 13.241], [6.019, 4.172, 6.302], [0.948, 5.666, 8.253], [7.718, 0.058, 10.554], [3.792, 0.535, 15.763], [9.992, 1.498, 7.401], [8.072, 7.175, 12.806], [1.41, 1.772, 5.504], [4.668, 4.629, 9.618], [2.364, 9.515, 6.029], [7.235, 5.285, 6.157], [2.763, 7.597, 11.651], [2.27, 3.099, 10.866], [0.862, 7.775, 9.657], [9.931, 3.154, 13.229], [7.176, 7.536, 11.475], [4.112, 3.984, 8.22], [5.928, 7.349, 8.167], [10.37, 1.303, 5.82], [6.219, 4.952, 9.436], [9.476, 1.723, 14.029], [1.483, 3.366, 7.512], [6.327, 0.259, 9.675], [4.527, 8.852, 10.247], [8.515, 3.885, 15.975], [3.979, 6.055, 10.022], [8.346, 4.826, 5.041], [6.486, 1.483, 15.203], [3.368, 5.32, 22.149], [10.366, 0.069, 22.145], [8.522, 1.458, 20.23], [6.866, 7.847, 21.958], [5.175, 1.499, 20.226], [3.721, 6.73, 18.061], [3.27, 8.047, 19.701], [6.889, 6.988, 18.121], [1.597, 1.477, 20.346], [10.326, 9.534, 18.297], [10.367, 3.846, 23.534], [1.583, 9.221, 20.118], [8.615, 2.552, 23.906], [8.601, 4.012, 20.091], [1.617, 1.183, 22.428], [3.013, 9.295, 18.04], [5.116, 7.805, 23.914], [3.368, 3.844, 23.531], [9.797, 7.051, 18.087], [5.118, 1.182, 22.428], [9.697, 9.236, 13.749], [1.569, 6.676, 19.916], [5.016, 3.729, 16.086], [3.365, 2.593, 21.945], [6.777, 3.022, 16.427], [6.904, 1.776, 18.077], [1.621, 4.992, 23.965], [3.367, 0.066, 22.142], [8.617, 6.438, 22.445], [1.616, 2.552, 23.899], [5.193, 4.021, 20.214], [1.751, 5.195, 18.147], [8.617, 10.249, 23.962], [10.368, 5.322, 22.153], [6.832, 8.28, 19.845], [10.366, 9.102, 23.541], [1.585, 0.221, 18.693], [8.097, 8.537, 16.041], [5.117, 2.551, 23.9], [10.359, 2.597, 21.947], [8.597, 5.48, 18.656], [5.117, 4.991, 23.964], [10.316, 8.09, 19.83], [10.358, 7.849, 21.959], [8.614, 7.806, 23.92], [8.558, 6.682, 20.286], [6.866, 2.595, 21.946], [6.863, 4.353, 18.244], [8.616, 1.185, 22.431], [6.831, 2.813, 19.89], [5.119, 6.434, 22.442], [6.868, 3.844, 23.533], [10.401, 1.648, 18.414], [5.175, 6.717, 20.28], [1.522, 6.706, 16.69], [8.626, 0.282, 18.512], [3.367, 9.1, 23.537], [6.869, 5.32, 22.15], [1.618, 10.247, 23.959], [10.399, 2.987, 19.91], [5.116, 10.247, 23.96], [1.614, 7.806, 23.912], [8.619, 4.993, 23.966], [5.164, 5.416, 18.752], [3.421, 2.798, 19.864], [6.867, 9.1, 23.54], [3.561, 4.268, 18.406], [1.617, 6.435, 22.442], [6.868, 0.067, 22.145], [3.365, 7.845, 21.957], [8.625, 9.251, 20.098], [7.849, 0.199, 14.211], [3.818, 2.369, 12.875], [8.792, 4.216, 13.103], [8.294, 5.421, 14.537], [3.216, 3.299, 14.78], [4.995, 9.178, 19.76], [1.683, 1.038, 14.245], [0.469, 0.413, 12.816], [3.512, 7.236, 15.69], [10.424, 8.345, 16.215], [2.12, 8.954, 15.076], [1.64, 3.966, 19.913], [1.78, 3.719, 16.657], [8.862, 0.662, 16.443], [3.222, 1.456, 18.37], [3.391, 5.496, 14.545], [10.423, 2.482, 16.163], [4.967, 0.06, 17.774], [1.227, 0.311, 16.597], [7.5, 9.082, 11.247], [6.816, 6.235, 15.617], [6.993, 9.649, 18.285]]}, "structure_after_r2SCAN": {"cell_angstrom": [10.5, 10.5, 29.0], "elements": "O Si Si Si O O O Si O O O Si Si O Si O Si Si Si O Si O O Si O O O Si Si O O O O O Si O O Si O O Si O O O O Si O O Si O O O O Si O Si O O O Si Si O O Si O O O O O O O O O O O O O O O Hf O O O Hf O O O Hf O O Hf O Hf O O O O Hf O O O Hf O O Hf O O Hf Hf Hf O O O Hf O Hf O O O O O Hf Hf Hf Hf O O O Hf Hf O O Hf O O O Hf Hf Hf O Hf O O O Th O O Mg Th O O Mg Th Th O O O O O O Th Th O O O O", "tags": "0011110000011011100100011010011000111010011111001101010011111000110111101221211111121212122121112112222112212112212122121212211112221222112122211111111111111111111111", "positions_angstrom": [[3.377, 3.662, 5.711], [4.443, 4.417, 6.695], [6.926, 6.259, 8.863], [2.078, -0.177, 15.283], [5.191, 8.089, 16.234], [0.123, 7.21, 12.05], [4.053, 10.207, 8.16], [3.452, 9.07, 7.157], [10.32, 10.194, 5.525], [0.429, 7.787, 6.808], [9.6, 4.135, 7.023], [4.129, 7.406, 10.867], [4.719, 10.336, 9.638], [0.727, 4.237, 5.067], [3.694, 2.374, 11.29], [3.961, 0.982, 10.499], [1.194, 8.125, 11.186], [1.226, 7.245, 8.156], [0.24, 4.218, 8.141], [9.681, 6.562, 14.482], [5.361, 7.169, 6.639], [0.87, 9.965, 7.98], [9.397, 2.346, 5.034], [6.586, 7.232, 16.337], [0.915, 1.316, 9.643], [4.699, 8.564, 6.253], [7.791, 0.905, 11.864], [9.644, 3.925, 5.436], [10.428, 0.563, 8.655], [1.015, 9.648, 11.527], [9.035, 0.118, 9.506], [4.219, 6.012, 6.572], [7.773, 5.666, 7.667], [6.551, 6.678, 5.647], [0.756, 2.641, 10.505], [4.674, 3.532, 10.764], [10.41, 3.724, 9.642], [0.819, 9.331, 6.48], [0.454, 3.429, 14.126], [2.749, 7.837, 7.995], [1.814, 3.294, 5.914], [7.747, 6.922, 10.062], [-0.087, 2.232, 11.825], [5.548, 7.154, 11.712], [9.995, 4.079, 18.114], [9.509, 7.48, 13.154], [6.019, 4.172, 6.302], [0.948, 5.666, 8.253], [7.699, 0.039, 10.51], [3.602, 0.087, 15.704], [9.992, 1.498, 7.401], [7.977, 7.045, 12.712], [1.41, 1.772, 5.504], [4.652, 4.635, 9.617], [2.364, 9.515, 6.029], [7.235, 5.285, 6.157], [2.709, 7.576, 11.625], [2.226, 3.05, 10.962], [0.826, 7.771, 9.638], [9.738, 2.975, 13.139], [7.114, 7.526, 11.421], [4.112, 3.984, 8.22], [5.928, 7.349, 8.167], [10.37, 1.303, 5.82], [6.206, 4.98, 9.475], [9.336, 1.52, 13.924], [1.483, 3.366, 7.512], [6.323, 0.187, 9.616], [4.473, 8.859, 10.252], [8.277, 3.632, 15.901], [3.922, 6.052, 9.975], [8.346, 4.826, 5.041], [6.279, 1.335, 15.013], [3.043, 4.949, 22.006], [10.042, -0.302, 22.003], [8.192, 1.101, 20.089], [6.542, 7.477, 21.816], [4.876, 1.134, 20.072], [3.408, 6.406, 17.951], [2.971, 7.702, 19.578], [6.6, 6.643, 17.976], [1.27, 1.136, 20.221], [10.037, 9.236, 18.198], [10.043, 3.475, 23.392], [1.282, 8.878, 20.006], [8.291, 2.182, 23.763], [8.294, 3.673, 19.963], [1.292, 0.812, 22.286], [2.714, 8.965, 17.928], [4.792, 7.434, 23.772], [3.043, 3.474, 23.389], [9.491, 6.736, 17.978], [4.794, 0.811, 22.286], [9.536, 9.056, 13.697], [1.258, 6.332, 19.819], [4.707, 3.549, 16.107], [3.041, 2.223, 21.803], [6.485, 2.819, 16.293], [6.615, 1.463, 17.892], [1.296, 4.622, 23.823], [3.042, -0.304, 22.0], [8.292, 6.067, 22.303], [1.292, 2.181, 23.757], [4.889, 3.658, 20.06], [1.437, 4.929, 18.052], [8.293, 9.878, 23.82], [10.043, 4.951, 22.01], [6.54, 7.921, 19.708], [10.042, 8.731, 23.399], [1.289, -0.109, 18.582], [7.827, 8.197, 15.941], [4.793, 2.18, 23.758], [10.035, 2.227, 21.805], [8.302, 5.142, 18.518], [4.793, 4.621, 23.822], [10.002, 7.762, 19.708], [10.034, 7.478, 21.817], [8.29, 7.435, 23.778], [8.237, 6.332, 20.157], [6.541, 2.225, 21.804], [6.58, 4.022, 18.143], [8.292, 0.814, 22.289], [6.531, 2.466, 19.742], [4.795, 6.063, 22.3], [6.544, 3.474, 23.391], [10.083, 1.333, 18.29], [4.866, 6.341, 20.14], [1.216, 6.472, 16.616], [8.32, -0.046, 18.352], [3.043, 8.73, 23.395], [6.545, 4.95, 22.008], [1.294, 9.877, 23.817], [10.09, 2.662, 19.789], [4.792, 9.876, 23.818], [1.29, 7.435, 23.77], [8.294, 4.623, 23.824], [4.846, 5.054, 18.592], [3.098, 2.482, 19.739], [6.543, 8.729, 23.398], [3.208, 3.972, 18.344], [1.293, 6.064, 22.3], [6.544, -0.304, 22.003], [3.04, 7.474, 21.815], [8.322, 8.913, 19.972], [7.638, 0.028, 14.04], [3.845, 2.259, 12.87], [8.586, 4.013, 12.975], [8.143, 5.187, 14.433], [2.927, 3.179, 14.661], [4.697, 8.818, 19.646], [1.56, 0.915, 14.213], [0.307, 0.304, 12.801], [3.18, 7.057, 15.626], [10.113, 8.113, 16.125], [1.778, 8.741, 14.914], [1.32, 3.636, 19.823], [1.516, 3.473, 16.546], [8.632, 0.312, 16.263], [2.907, 1.15, 18.254], [3.125, 5.335, 14.42], [10.176, 2.241, 16.096], [4.683, -0.243, 17.727], [0.986, 0.067, 16.495], [7.448, 9.094, 11.315], [6.618, 5.889, 15.476], [6.699, 9.31, 18.171]]}, "run_times": ["melt and quench of 2 cells with the learned potential PET-MAD, 64 runs (166 atoms): 3,061 to 6,061 s each on 4 vCPUs (AMD EPYC, Intel Xeon).", "r²SCAN relaxation, 127 runs (166 atoms): 162 to 914 s each on 16 vCPUs (AMD EPYC, Intel Xeon).", "HSE06 single point, 4 runs (166 atoms): 492 to 948 s each on 16 vCPUs (AMD EPYC, Intel Xeon)."]}